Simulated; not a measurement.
{"formula": "MgAl2O4", "space_group": "Imma", "property": "refractive index and optical absorption", "method": {"name": "r²SCAN by independent particles, moved to HSE06's gap, without excitons, local fields, phonons or spin–orbit coupling", "program": "dft", "known_error": "In our tests on 54 crystals with direct gaps over 1.2 eV, it missed the refractive index measured below the gap by 3% on average, while Abbe numbers were about a quarter too high, and absorption near the edge was often only half the measured."}, "notes": ["The onsets share the error of HSE06's gap. In our tests on 19 crystals other than halides to which it gave over 6 eV, HSE06 missed the measured gap, mostly an edge of absorption, by 0.65 eV on average, and was usually too narrow.", "The remaining notes are on the crystal's structure and ground state.", "The gap in r²SCAN is typically 20 to 30% too narrow, by our tests."], "structure": {"cell": {"a": 5.65, "b": 5.715, "c": 8.04}, "sites": [["Mg", "4c", 0.25, 0.25, 0.25], ["Al", "4a", 0, 0, 0], ["Al", "4e", 0, 0.25, 0.6345], ["O", "8h", 0, 0.0008, 0.2346], ["O", "8i", 0.2354, 0.25, 0.9966]], "relaxed_in": "r²SCAN", "starting_structure": "a calculated one from the Materials Project"}, "values": {"refractive_index_at_long_wavelengths": 1.68, "electronic_permittivity": 2.82, "refractive_index_at_589_nm": 1.69, "birefringence_at_long_wavelengths": 0.002, "birefringence_at_589_nm": 0.002, "abbe_number": 78, "onset_of_direct_absorption_at_1_per_μm_eV": 6.7, "onset_above_band_gap_eV": 0.07, "onset_of_direct_absorption_at_10_per_μm_eV": 7.56, "direct_absorption_at_589_nm_per_μm": 0, "efficiency_of_an_ideal_solar_cell_0.5_μm_thick_by_direct_absorption_percent": 0.0}, "measured": ["Measured on MgAl2O4 (Fd-3m): electronic permittivity 2.95 (square of refractive index, labelled sodium D line).", "Measured on MgAl2O4 (Fd-3m): electronic permittivity 3 (square of refractive index).", "Measured on MgAl2O4 (cubic spinel, Fd-3m): refractive index 1.72 (ceramic).", "Measured on MgAl2O4 (spinel, Fd-3m): refractive index 1.723 (at 589 nm, synthetic).", "Measured on MgAl2O4 (Fd-3m): refractive index 1.72 (mean index)."], "ground_state": {"method": "r²SCAN", "program": "dft", "energy_above_hull_meV_per_atom": 39, "magnetic_order": "none"}, "notes_on_the_results": {"notes": ["Every transition is moved up by 0.99 eV, which makes the least direct gap 6.64 eV, as in HSE06. That is also its band gap.", "The transition across r²SCAN's least direct gap, at Γ, is allowed: its Kane energy 2|p|²/m is 2.89 eV, as a mean over polarisations (8.7 along a, 0.00 along b and 0.00 along c).", "Some polarisation reaches 1 per μm at 6.65 eV, and at 6.98 eV all of them do, a spread of 0.33 eV. By axis, it is first reached at 6.65 eV along a, 6.98 eV along b and 6.91 eV along c.", "Up to 14 eV, the mean ε₂, smoothed by 0.1 eV, has a peak of 3.7 at 13.3 eV.", "The remaining notes are on the crystal's structure and ground state.", "The crystal lies 39 meV per atom above another structure of this formula, a measured one (COD 9005807) in space group Fd-3m."]}, "run_times": {"this_property": ["HSE06 single point with band energies (14 atoms, 48 k-points, bands at 3 k-points): 10 s on 16 vCPUs (AMD EPYC).", "r²SCAN single point with independent-particle optics (14 atoms, 5×5×5 k-mesh, 76 bands, k·p interpolation between the k-points): 29 s on 4 vCPUs (AMD EPYC).", "r²SCAN single point with independent-particle optics (14 atoms, 5×5×5 k-mesh, 1 k-point for the optics, 25 empty bands): 9 s on 4 vCPUs (AMD EPYC).", "Together these used 5.2 vCPU-minutes."]}}